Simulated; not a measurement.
{"formula": "Rb2InTiBr6", "space_group": "P2_1/c", "property": "relaxed structure and formation energy", "method": {"name": "r²SCAN+U+rVV10 (U = 1.4 eV on Ti)", "program": "dft", "known_error": "On oxides and halides with a U in our tests, it missed measured formation enthalpies by 0.03 eV per atom and volumes by 2% on average. Its competing phases and elements may have used any of our builds. Put on one zero, their energies agreed within 0.13 meV per atom in nine of ten, but about one magnetic run in fifty ended in another state."}, "notes": ["A learned potential took the relaxation's first steps, and DFT finished it. No distortion of lower symmetry was looked for, except any that an order of spins or orbitals brings, so the crystal may be unstable against one.", "The hull is built from a list of measured and predicted phases of these elements, in the same method. Most of those were relaxed by a learned potential and then loosely by DFT, which in a few left the potential's cell as it was.", "The energies of the metals with a U, and of O₂, F₂ and Cl₂, each have a shift that is fitted to measured formation enthalpies.", "A label such as Br1 counts that element's sites, in the structure's order.", "The formation energy is relative to bcc Rb, fcc In, Ti's fitted energy and solid Br₂.", "Our list of phases has no other structure of this formula, so none was compared.", "Its gap is called direct or indirect in the zone of the magnetic cell, which is twice as large as the crystal's primitive cell and folds its bands.", "In our tests on five chlorides and bromides, the gap in r²SCAN with a U was up to 1.5 eV too narrow.", "r²SCAN+U+rVV10 can choose the wrong magnetic order, or give one to a crystal that really has none.", "A U can give moments to a compound with one d electron that really has none, as it does the metal SrVO₃, and VO₂, whose ions really pair."], "caution": "Some of these results are doubtful; see the notes after them.", "structure": {"cell": {"a": 7.553, "b": 8.142, "c": 13.238, "beta": 123.23}, "sites": [["Rb", "4e", 0.2177, 0.0844, 0.7519], ["In", "2a", 0, 0, 0], ["Ti", "2d", 0.5, 0, 0.5], ["Br", "4e", 0.1676, 0.1669, 0.4574], ["Br", "4e", 0.2953, 0.7239, 0.4567], ["Br", "4e", 0.367, 0.0139, 0.2734]], "relaxed_in": "r²SCAN+U+rVV10 (U = 1.4 eV on Ti)", "before_relaxation": {"source": "a calculated one from the Alexandria database", "space_group": "P2_1/c", "cell": {"a": 7.841, "b": 8.212, "c": 13.762, "beta": 124.73}, "sites": [["Rb", "4e", 0.2296, 0.071, 0.7524], ["In", "2a", 0, 0, 0], ["Ti", "2d", 0.5, 0, 0.5], ["Br", "4e", 0.1833, 0.1726, 0.4573], ["Br", "4e", 0.2876, 0.7308, 0.4563], ["Br", "4e", 0.3639, 0.0173, 0.2776]]}}, "values": {"formation_energy_eV_per_atom": -1.526, "energy_above_hull_meV_per_atom": 27, "band_gap_eV": 1.54, "gap_is_direct": false, "least_direct_gap_eV": 1.6, "density_g_per_cm3": 3.97, "volume_Å3_per_atom": 34.05, "magnetic_order": "antiferromagnetic", "kind_of_order_is_decided_in_this_method": true, "net_moment_μB_per_formula_unit": 0.0, "dimensions_of_bonding": 3, "is_polar": false, "nearest_neighbours_Å": {"Ti–Br": 2.59, "In–Br": 3.13, "Rb–Br": 3.39}, "neighbours": {"Rb": "8 Br at 3.39 to 3.76 Å [1 more Br at 4.32 Å]", "In": "6 Br (2 at 3.13 and 4 at 3.17 Å) [InBr₆ octahedron, angles 86 to 94°]", "Ti": "6 Br (2 at 2.59, 2 at 2.61 and 2 at 2.63 Å) [TiBr₆ octahedron]", "Br1": "1 Ti at 2.63 Å, 1 In at 3.17 Å and 3 Rb (1 at 3.39, 1 at 3.58 and 1 at 3.76 Å)", "Br2": "1 Ti at 2.61 Å, 1 In at 3.17 Å and 3 Rb (1 at 3.50, 1 at 3.65 and 1 at 3.76 Å)", "Br3": "1 Ti at 2.59 Å, 1 In at 3.13 Å and 2 Rb at 3.42 and 3.43 Å"}, "lowest_mixture_of_other_formulas": [{"formula": "Rb3Ti2Br9", "space_group": "Cmc2_1", "share_of_atoms": 0.7, "formation_energy_eV_per_atom": -1.718, "structure_is_by_analogy": true}, {"formula": "RbInBr3", "space_group": "P-3", "share_of_atoms": 0.25, "formation_energy_eV_per_atom": -1.4, "structure_is_by_analogy": true}, {"formula": "In", "share_of_atoms": 0.05}], "energy_above_that_mixture_meV_per_atom": 27}, "notes_on_the_results": {"notes": ["Through its 6 Br, In shares corners with 6 Ti. Through its 6 Br, Ti shares corners with 6 In. That count leaves out Rb.", "The spins lie 7.6 Å or more apart and hardly couple, so they would be paramagnetic at all but the lowest temperatures.", "Occupations of the d shells' natural orbitals, out of 1 for each spin, with U = 1.4 eV on Ti: Ti, majority 0.99, 0.30, 0.26, 0.10 × 2 and minority 0.24, 0.23, 0.08 × 2, 0.06.", "The electrons with a U may settle in several states, and this is the lowest that a search found in this cell."]}, "run_times": {"relaxation_and_ground_state": ["The learned potential PET-MAD, first guess at the structure, which DFT may not use (20 atoms): 12 s on 4 vCPUs (Intel Xeon).", "r²SCAN+U+rVV10 single point, 12 runs (spin-polarised): from 14 s (20 atoms, 12 k-points, light settings) to 47 s (20 atoms, 18 k-points) on 16 vCPUs (Intel Xeon), summing to 5.1 min.", "r²SCAN+U+rVV10 single point (20 atoms, 12 k-points, light settings): 26 s on 4 vCPUs (Intel Xeon).", "r²SCAN+U+rVV10 search for the lowest filling of the orbitals, 2 runs (spin-polarised, light settings): 3.0 min (40 atoms, 2 k-points) and 10 min (20 atoms, 4 k-points) on 4 vCPUs (Intel Xeon).", "r²SCAN+U+rVV10 relaxation, 4 runs (spin-polarised): from 31 s (20 atoms, 60 k-points, 2 steps) to 60 s (40 atoms, 32 k-points, 2 steps) on 16 vCPUs, summing to 2.8 min.", "r²SCAN+U+rVV10 single point with band energies, 2 runs (40 atoms, 32 k-points, spin-polarised): 55 s (bands at 10 k-points) and 2.6 min (bands at 34 k-points) on 16 vCPUs (Intel Xeon).", "Together these used 4.0 vCPU-hours."]}}